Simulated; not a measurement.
{"title": "Sb(CH₃)₃(g) → Sb(CH₃)₂* + CH₃*, at the two atoms of one dimer (bare As and bare As) on GaAs(001)-β2(2×4)", "sort": "dissociative adsorption", "process": "epitaxy on GaAs from the vapour, or its doping, pretreatment or contamination", "equation": "Sb(CH₃)₃(g) → Sb(CH₃)₂* + CH₃*", "surface": "GaAs(001)-β2(2×4): two As dimers on top and one in a trench. It is clean. The site is the two atoms of one dimer (As and As), which are bare. That dimer is a top one. In the equation, * marks a group on the surface.", "molecules": ["trimethylantimony"], "series": [{"series": "dissociative adsorption, as the reaction changes (crystal: GaAs; face: (001)-β2(2×4); cover of the other sites: none; at the two atoms of one dimer (bare As and bare As))", "what_changes": "the reaction", "here": "Sb(CH₃)₃(g) → Sb(CH₃)₂* + CH₃*"}, {"series": "dissociative adsorption, as the face changes (reaction: Sb(CH₃)₃(g) → Sb(CH₃)₂* + CH₃*; crystal: GaAs; cover of the other sites: none)", "what_changes": "the face", "here": "(001)-β2(2×4), at the two atoms of one dimer (bare As and bare As)"}, {"series": "dissociative adsorption, as the crystal changes (reaction: Sb(CH₃)₃(g) → Sb(CH₃)₂* + CH₃*; face: (001)-β2(2×4); cover of the other sites: none; at the two atoms of one dimer (bare As and bare As))", "what_changes": "the crystal", "here": "GaAs"}, {"series": "dissociative adsorption, as the site changes (reaction: Sb(CH₃)₃(g) → Sb(CH₃)₂* + CH₃*; crystal: GaAs; face: (001)-β2(2×4); cover of the other sites: none)", "what_changes": "the site", "here": "at the two atoms of one dimer (bare As and bare As)"}], "method": {"slab": "The slab has 7 atomic layers, and was built at the bulk's r²SCAN+rVV10 lattice constants. Its lowest two layers are held, as is the underside's ending of H on three dangling bonds in four. The top's reconstruction and cover were chosen, and weren't tested against others. For this record DFT relaxed all but the 56 held atoms of the slab's 124 (Ga₄₄As₅₆H₂₄), in a periodic cell of 15.97 by 15.97 Å at 90° (2.55 nm²) that is 27.5 Å high.", "dft": "Plane-wave PAW DFT in our DFT code, with a cutoff of 510 eV (around which the plane waves fade out), the single k-point (0.25, 0.25), Gaussian smearing of 0.02 eV and a dipole correction. Each gas is one molecule in a box, at the same cutoff. Structures were converged on r²SCAN+rVV10's own forces, to 0.03 eV/Å unless a doubt says otherwise, by our optimiser, in which a learned potential only chooses the next point. Each energy is then a single point with a search for lower electronic states, magnetic ones included. The values in HSE06-D3(BJ), rev-vdW-DF2 and RPBE are such single points on r²SCAN+rVV10's structures, and not those methods' own minima or saddles. RPBE has no dispersion term, so can put a state that dispersion binds, as it does a large adsorbed molecule, far too high. The values on a finer k-mesh are single points on the same structures. VASP 6.6.1 repeated r²SCAN+rVV10's single points, with its own PAW datasets and a cutoff of 600 eV.", "search": "Paths were searched with the potential PET-MAD (PET-MAD-S 1.6, learned from r²SCAN without spin), with D3(BJ) added. From 2 choices of reacting atoms it relaxed 112 poses with the bonds half made, tried to climb from 17 of them to saddles, and drove the bonds from 10 other starts, and found 8 paths, repeats included. 3 of the lowest paths were then tried in DFT. The record gives one that runs downhill from the gas if there is one, and otherwise the lowest, preferring those without side reactions. Each saddle has a negative curvature in DFT, and was followed down on both sides. A lower path, or another reaction altogether, may exist. Any barrier between the gas and the path's start wasn't searched for in DFT.", "zero_point_terms": "They are harmonic, from the vibrations of 19 atoms at and around the reacting bonds, with all the others held. Each is for r²SCAN+rVV10's own states, and needn't suit a method whose value is between others.", "warnings": "The optimiser's points go through the program's interface for dynamics, which can warn of a trajectory's energy whenever the search jumps to an unrelated structure. A real change of electronic state at a given structure shows against its single point, and is then listed as a doubt."}, "known_errors": ["This sort of step missed our check against measurements. Against 3 measured activation energies of hydrides' and HCl's sticking on Si(001) and Ge(001), with zero-point terms added and the lowest of our mechanisms for each, r²SCAN+rVV10 was off by 0.33 eV on average (98% of their mean size), and too low in each. On the same structures the error was 0.26 eV (77%) in HSE06-D3(BJ), 0.21 eV (62%) in rev-vdW-DF2, 0.19 eV (57%) in RPBE. An apparent activation energy of sticking is only a rough measure of the saddle's energy from the gas.", "In 94 random steps of this kind, a second search with two to four times the tries found a path more than 0.1 eV lower, or one with no barrier, in 6, where barriers averaged 1.0 eV. Six slower ones hadn't ended, and neither search can find a mechanism that wasn't among its routes.", "On our structures, mostly of non-metals, VASP's single points repeated 133 of r²SCAN+rVV10's barriers to 0.008 eV on average (1% of their mean size), and 159 reaction energies to 0.012 eV (1%). A finer k-mesh moved such values by under 0.01 eV on average (under 1%), and by 0.17 eV at most.", "Energies are electronic ones, extrapolated to no smearing, with no zero-point, thermal or entropy terms and no spin–orbit coupling. They hold for this slab and coverage, and the slab's size wasn't varied for this case."], "doubts": ["Some of these results are doubtful; see the notes after them."], "reacting_bonds": {"site_and_mechanism": "Sb(CH₃)₂ goes to a surface As atom and CH₃ to the other", "bonds_to_form": ["Sb125–As6", "C126–As4"], "bonds_to_break": ["Sb125–C126"], "bonds_free_to_break_or_stay": ["As4–As6"]}, "outcome": "One saddle was found on the path.", "values": [{"quantity": "barrier", "definition": "The energy of the saddle less that of the adsorbed complex. The path itself starts 0.90 eV above the latter, and no barrier between those two was calculated.", "eV": {"r²SCAN+rVV10": 3.16, "HSE06-D3(BJ)": 3.34, "rev-vdW-DF2": 2.77, "RPBE": 2.86, "r²SCAN+rVV10 on a finer k-mesh": 3.15, "r²SCAN+rVV10 in VASP": 3.14}, "agreement": "The slab's 3 methods with dispersion span 0.57 eV, or 18% of r²SCAN+rVV10's value.", "zero_point_term_to_add_eV": {"r²SCAN+rVV10": -0.1}}, {"quantity": "saddle's energy from the gas", "definition": "The energy of the saddle less that of the reactants apart. It's negative where the saddle lies below the gas's level.", "eV": {"r²SCAN+rVV10": 1.95, "HSE06-D3(BJ)": 1.81, "rev-vdW-DF2": 1.78, "RPBE": 2.65, "r²SCAN+rVV10 on a finer k-mesh": 1.94, "r²SCAN+rVV10 in VASP": 1.93}, "agreement": "The slab's 3 methods with dispersion agree on the sign, and span 0.17 eV, or 9% of r²SCAN+rVV10's value. RPBE, without dispersion, has the same sign as r²SCAN+rVV10.", "zero_point_term_to_add_eV": {"r²SCAN+rVV10": -0.06}}, {"quantity": "reverse barrier", "definition": "The energy of the saddle less that of the path's end.", "eV": {"r²SCAN+rVV10": 1.1, "HSE06-D3(BJ)": 1.22, "rev-vdW-DF2": 1.07, "RPBE": 1.0, "r²SCAN+rVV10 on a finer k-mesh": 1.1, "r²SCAN+rVV10 in VASP": 1.11}, "agreement": "The slab's 3 methods with dispersion span 0.15 eV, or 14% of r²SCAN+rVV10's value.", "zero_point_term_to_add_eV": {"r²SCAN+rVV10": -0.08}}, {"quantity": "adsorption energy", "definition": "The energy of the adsorbed complex less that of the reactants apart. It's negative where the gas binds, before it reacts. Only places near the reacting sites were searched.", "eV": {"r²SCAN+rVV10": -1.21, "HSE06-D3(BJ)": -1.54, "rev-vdW-DF2": -0.99, "RPBE": -0.21, "r²SCAN+rVV10 on a finer k-mesh": -1.21, "r²SCAN+rVV10 in VASP": -1.21}, "agreement": "The slab's 3 methods with dispersion agree on the sign, and span 0.55 eV, or 45% of r²SCAN+rVV10's value. RPBE, without dispersion, has the same sign as r²SCAN+rVV10.", "zero_point_term_to_add_eV": {"r²SCAN+rVV10": 0.05}}, {"quantity": "reaction energy", "definition": "The energy of the path's end less that of the reactants apart. It's negative where the step releases energy. The product is the minimum in which this path ends, and may not be the lowest.", "eV": {"r²SCAN+rVV10": 0.85, "HSE06-D3(BJ)": 0.58, "rev-vdW-DF2": 0.71, "RPBE": 1.65, "r²SCAN+rVV10 on a finer k-mesh": 0.84, "r²SCAN+rVV10 in VASP": 0.82}, "agreement": "The slab's 3 methods with dispersion agree on the sign, and span 0.27 eV, or 32% of r²SCAN+rVV10's value. RPBE, without dispersion, has the same sign as r²SCAN+rVV10.", "zero_point_term_to_add_eV": {"r²SCAN+rVV10": 0.03}}, {"quantity": "reaction energy to the lowest product found", "definition": "The same equation's energy, to the lowest product of a separate search over sites and conformers, which a learned potential proposed and DFT relaxed. No path to that product was calculated. This case's series take this value. Its route or site, before it relaxed: Sb(CH₃)₂ goes to a surface As atom and CH₃ to the other. In it As4 is bonded to Ga14, Ga13 and Sb125; As6 is bonded to C126, Ga17 and Ga16; Sb125 is bonded to C134, C130 and As4; C126 is bonded to H129, H128, H127 and As6.", "eV": {"r²SCAN+rVV10": -0.52, "HSE06-D3(BJ)": -0.81, "rev-vdW-DF2": -0.36, "RPBE": 0.58, "r²SCAN+rVV10 on a finer k-mesh": -0.52, "r²SCAN+rVV10 in VASP": -0.53}, "agreement": "The slab's 3 methods with dispersion agree on the sign, and span 0.45 eV, or 87% of r²SCAN+rVV10's value. RPBE, without dispersion, has the opposite sign to r²SCAN+rVV10."}], "rate_constants": {"about": "log₁₀ of rates in s⁻¹ over one saddle at one site, by harmonic transition-state theory. Each takes its method's energies, and r²SCAN+rVV10's quantum vibrations of the atoms that the zero-point terms cover, with those under 50 cm⁻¹ raised to that. The spread is that of the methods with dispersion. It isn't the whole error, since tunnelling, other paths, anharmonic motion and the other atoms' entropy are left out. None is given where a barrier is too low for the theory, or from a molecule that the method binds by under 3kT. They haven't been checked against measurements, and aren't rates of growth or etching.", "tables": [{"of": "From the gas over the saddle. It's for a free site and an ideal gas at 1 Torr, and holds while adsorbed molecules mostly desorb again. None is given where they would mostly fill the site.", "rates": [{"celsius": 400, "log10_per_second": {"r²SCAN+rVV10": -13.5, "HSE06-D3(BJ)": -12.5, "rev-vdW-DF2": -12.3, "RPBE": -18.8}, "spread_in_decades": 1.2}, {"celsius": 550, "log10_per_second": {"r²SCAN+rVV10": -10.8, "HSE06-D3(BJ)": -9.9, "rev-vdW-DF2": -9.8, "RPBE": -15.1}, "spread_in_decades": 1.0}, {"celsius": 700, "log10_per_second": {"r²SCAN+rVV10": -8.8, "HSE06-D3(BJ)": -8.1, "rev-vdW-DF2": -8.0, "RPBE": -12.5}, "spread_in_decades": 0.8}]}, {"of": "From the adsorbed complex over the saddle. The molecule can desorb instead, so this doesn't rank gases by how readily they react.", "rates": [{"celsius": 400, "log10_per_second": {"r²SCAN+rVV10": -10.3, "HSE06-D3(BJ)": -11.6, "rev-vdW-DF2": -7.4, "RPBE": null}, "spread_in_decades": 4.2}, {"celsius": 550, "log10_per_second": {"r²SCAN+rVV10": -6.0, "HSE06-D3(BJ)": -7.2, "rev-vdW-DF2": -3.7, "RPBE": null}, "spread_in_decades": 3.5}, {"celsius": 700, "log10_per_second": {"r²SCAN+rVV10": -3.1, "HSE06-D3(BJ)": -4.0, "rev-vdW-DF2": -1.1, "RPBE": null}, "spread_in_decades": 2.9}]}, {"of": "Backwards from the path's end over the saddle.", "rates": [{"celsius": 400, "log10_per_second": {"r²SCAN+rVV10": 4.9, "HSE06-D3(BJ)": 4.0, "rev-vdW-DF2": 5.1, "RPBE": 5.6}, "spread_in_decades": 1.1}, {"celsius": 550, "log10_per_second": {"r²SCAN+rVV10": 6.3, "HSE06-D3(BJ)": 5.6, "rev-vdW-DF2": 6.5, "RPBE": 6.9}, "spread_in_decades": 0.9}, {"celsius": 700, "log10_per_second": {"r²SCAN+rVV10": 7.3, "HSE06-D3(BJ)": 6.7, "rev-vdW-DF2": 7.5, "RPBE": 7.8}, "spread_in_decades": 0.8}]}]}, "states": {"about": "All of these are r²SCAN+rVV10's, unless a key names another method. An atom's number is its place in the cell, and a bonded neighbour is any atom within about 1.3 times the sum of the covalent radii, which at a saddle can be a mere contact. Energies count from the surface before the step, with any arriving gas far away. An imaginary wavenumber is from DFT's curvature along a direction that the optimiser's model gave, so its size is a lower limit. Bader's charges are left out where their basins were doubtful, and on a slab with covalent bonds between like atoms, where their signs can mislead. Löwdin's are on another scale, and are too positive by the electrons that their orbitals miss, as their mean shows. A slab's gap and edges are those of the whole thin slab at its k-points, surface states and underside included, so they aren't the material's own. Those points omit Γ, so they can overstate even the slab's gap, and serve only to compare states. Where a molecule has no bound empty level, its LUMO is a state of its box. The dipole is the whole cell's, and is positive where its positive end is on top.", "in_order": [{"state": "the surface before the step", "is": "a minimum", "lengths_Å": {"As4–As6": 2.51}, "bonded_neighbours_Å": {"As4": "Ga14 2.39, Ga13 2.52, As6 2.51", "As6": "Ga17 2.39, Ga16 2.52, As4 2.51"}, "loewdin_charges_e": {"As4": -0.03, "As6": -0.03, "mean of all atoms": 0.03}, "gap_eV": {"r²SCAN+rVV10": 1.57, "HSE06-D3(BJ)": 2.01}, "band_edges_from_the_vacuum_eV": {"r²SCAN+rVV10": {"highest_filled": -5.35, "lowest_empty": -3.77}, "HSE06-D3(BJ)": {"highest_filled": -5.56, "lowest_empty": -3.55}}, "dipole_e_Å": -0.84}, {"state": "the arriving gas", "is": "a molecule of SbC₃H₉", "lengths_Å": {"Sb125–C126": 2.16}, "bonded_neighbours_Å": {"Sb125": "C134 2.16, C130 2.16, C126 2.16", "C126": "H129 1.09, H127 1.09, H128 1.09, Sb125 2.16"}, "loewdin_charges_e": {"Sb125": 0.75, "C126": -0.71, "mean of all atoms": 0.03}, "homo_lumo_gap_eV": {"r²SCAN+rVV10": 5.38, "HSE06-D3(BJ)": 5.57}}, {"state": "the adsorbed complex", "is": "a minimum off the path, the lowest that was found with the gas whole, which may lie at another site", "energy_eV": -1.21, "lengths_Å": {"Sb125–C126": 2.14, "Sb125–Ga14": 2.75, "Sb125–As4": 3.93}, "bonded_neighbours_Å": {"As4": "Ga14 2.45, Ga13 2.49, As6 2.51", "Ga14": "As31 2.43, As4 2.45, As27 2.49, Sb125 2.75", "Sb125": "C126 2.14, C134 2.14, C130 2.14, Ga14 2.75", "C126": "H127 1.09, H128 1.09, H129 1.09, Sb125 2.14"}, "loewdin_charges_e": {"As4": -0.1, "Ga14": 0.0, "Sb125": 1.07, "C126": -0.7, "mean of all atoms": 0.03}, "gap_eV": {"r²SCAN+rVV10": 1.59, "HSE06-D3(BJ)": 2.02}, "dipole_e_Å": -0.36, "other_bonds_since_the_reactants": "Ga14–Sb125 formed"}, {"state": "the path's start", "is": "a minimum", "energy_eV": -0.31, "lengths_Å": {"Sb125–As6": 4.86, "C126–As4": 4.81, "Sb125–C126": 2.16, "As4–As6": 2.51}}, {"state": "the saddle", "is": "a saddle", "energy_eV": 1.95, "lengths_Å": {"Sb125–As6": 2.65, "C126–As4": 2.84, "Sb125–C126": 2.87, "As4–As6": 2.47}, "angles_deg": {"C126–Sb125–As6": 73, "As4–As6–Sb125": 101, "Sb125–C126–As4": 88, "As6–As4–C126": 76}, "imaginary_wavenumber_per_cm": 207, "bonded_neighbours_Å": {"As4": "Ga14 2.45, Ga13 2.53, As6 2.47", "As6": "Ga17 2.42, Ga16 2.52, As4 2.47, Sb125 2.65", "Sb125": "C134 2.16, C130 2.21, As6 2.65", "C126": "H127 1.09, H129 1.09, H128 1.09"}, "loewdin_charges_e": {"As4": 0.08, "As6": 0.07, "Sb125": 0.74, "C126": -0.75, "mean of all atoms": 0.03}, "gap_eV": {"r²SCAN+rVV10": 0.81, "HSE06-D3(BJ)": 1.12}, "dipole_e_Å": -0.7}, {"state": "the path's end", "is": "a minimum", "energy_eV": 0.85, "lengths_Å": {"Sb125–As6": 2.65, "C126–As4": 2.01, "Sb125–C126": 3.63, "As4–As6": 2.47}, "bonded_neighbours_Å": {"As4": "C126 2.01, As6 2.47, Ga13 2.57, Ga14 2.90", "As6": "Ga17 2.45, Ga16 2.52, As4 2.47, Sb125 2.65", "Sb125": "C130 2.16, C134 2.16, As6 2.65", "C126": "H127 1.09, H128 1.09, H129 1.09, As4 2.01"}, "loewdin_charges_e": {"As4": 0.22, "As6": 0.01, "Sb125": 0.68, "C126": -0.64, "mean of all atoms": 0.03}, "gap_eV": {"r²SCAN+rVV10": 1.11, "HSE06-D3(BJ)": 1.47}, "dipole_e_Å": -0.09, "other_bonds_since_the_reactants": "As4–Ga14 parted"}]}, "structures": {"about": "Positions in Å of the reacting groups and the atoms that hold them, with the vacuum along +z. The slab is periodic in its plane, so two bonded atoms may be printed a cell apart. The minima and saddles are r²SCAN+rVV10's.", "the path's start": "As4 8.03 6.71 15.61; As6 8.04 9.22 15.60; Ga13 6.08 6.18 14.10; Ga14 9.47 6.13 13.80; Ga16 6.08 9.78 14.11; Ga17 9.47 9.83 13.80; Sb125 6.33 11.42 19.58; C126 6.10 9.31 19.17; H127 6.53 8.73 19.99; H128 5.05 9.06 19.07; H129 6.62 9.07 18.24; C130 8.45 11.44 19.18; H131 9.00 11.01 20.01; H132 8.65 10.87 18.27; H133 8.78 12.47 19.04; C134 5.82 12.05 17.57; H135 6.07 13.10 17.45; H136 6.40 11.45 16.86; H137 4.76 11.91 17.39", "the saddle": "As4 7.90 6.68 15.77; As6 7.94 9.12 15.43; Ga13 6.02 6.17 14.17; Ga14 9.33 6.12 13.86; Ga16 5.92 9.79 14.10; Ga17 9.49 9.87 13.73; Sb125 8.27 9.99 17.92; C126 6.52 7.71 18.03; H127 7.20 7.25 18.74; H128 5.93 8.52 18.48; H129 5.85 6.98 17.59; C130 9.52 11.59 17.04; H131 10.49 11.19 16.73; H132 9.02 12.05 16.18; H133 9.67 12.35 17.80; C134 6.56 11.31 17.90; H135 6.79 12.14 18.56; H136 6.40 11.69 16.89; H137 5.66 10.79 18.25", "the path's end": "As4 7.64 7.03 16.16; As6 7.85 9.39 15.45; Ga13 6.05 6.28 14.29; Ga14 8.98 5.88 13.87; Ga16 5.82 9.90 14.06; Ga17 9.58 9.79 13.75; Sb125 8.27 10.58 17.77; C126 6.54 7.39 17.81; H127 7.22 7.65 18.63; H128 5.80 8.18 17.68; H129 6.03 6.46 18.04; C130 9.84 11.87 17.04; H131 10.76 11.29 16.94; H132 9.57 12.30 16.07; H133 9.99 12.68 17.75; C134 6.62 11.95 17.51; H135 6.74 12.79 18.20; H136 6.60 12.33 16.49; H137 5.69 11.43 17.73"}, "notes_on_the_results": {"doubts": ["In the adsorbed complex the molecule is bonded to Ga14, outside the named site. So a value that counts from or to that complex isn't this site's own.", "The path's start lies 0.90 eV above the adsorbed complex. No path up to it was converged, so a higher saddle may lie there. Or a much easier way may start from that complex."]}, "run_times": ["relaxations with the learned potential PET-MAD and D3(BJ) (124 atoms): 31 s on 8 vCPUs (AMD EPYC).", "search for the step's paths with the learned potential PET-MAD and D3(BJ) (137 atoms): 7,283 s on 16 vCPUs (AMD EPYC).", "r²SCAN+rVV10 relaxation in our DFT code, with the learned potential PET-MAD choosing the steps, 5 runs (124 to 137 atoms): 123 to 487 s each on 16 vCPUs (AMD EPYC, Intel Xeon).", "r²SCAN+rVV10 single point in our DFT code, with a search for lower electronic states, 7 runs (124 to 137 atoms): 259 to 638 s each on 16 vCPUs (AMD EPYC, Intel Xeon, Intel Xeon 6975P-C).", "r²SCAN+rVV10 relaxation of a molecule in our DFT code, with the learned potential PET-MAD choosing the steps (13 atoms): 42 s on 8 vCPUs (AMD EPYC).", "r²SCAN+rVV10 single point of a molecule in our DFT code, with a search for lower electronic states, 2 runs (13 atoms): 24 to 45 s each on 8 vCPUs (AMD EPYC).", "r²SCAN+rVV10 search for saddles and their ends in our DFT code, with the learned potential PET-MAD choosing the steps (137 atoms): 2,590 s on 16 vCPUs (AMD EPYC).", "a run of our DFT code that needed more memory, 2 runs (124 to 137 atoms): 161 to 432 s each on 16 vCPUs (AMD EPYC).", "r²SCAN+rVV10 single point in our DFT code, with a search for lower electronic states (137 atoms): 316 s on 32 vCPUs (Intel Xeon).", "rev-vdW-DF2 single point of a molecule in our DFT code, with a search for lower electronic states (13 atoms): 38 s on 8 vCPUs (Intel Xeon).", "RPBE single point of a molecule in our DFT code, with a search for lower electronic states (13 atoms): 15 s on 8 vCPUs (Intel Xeon).", "HSE06-D3(BJ) single point of a molecule in our DFT code, with a search for lower electronic states (13 atoms): 32 s on 8 vCPUs (Intel Xeon).", "rev-vdW-DF2 single point in our DFT code, with a search for lower electronic states, 2 runs (124 to 137 atoms): 261 to 337 s each on 16 vCPUs (AMD EPYC, Intel Xeon).", "RPBE single point in our DFT code, with a search for lower electronic states, 2 runs (124 to 137 atoms): 142 to 268 s each on 16 vCPUs (AMD EPYC, Intel Xeon).", "HSE06-D3(BJ) single point in our DFT code, with a search for lower electronic states (124 atoms): 2,508 s on 32 vCPUs (Intel Xeon).", "r²SCAN+rVV10 single point in our DFT code, with a search for lower electronic states, 2 runs (124 to 137 atoms): 697 to 2,719 s each on 60 vCPUs (AMD EPYC, Intel Xeon).", "rev-vdW-DF2 single points on 3 structures in our DFT code, with a search for lower electronic states (137 atoms): 774 s on 16 vCPUs (AMD EPYC).", "RPBE single points on 3 structures in our DFT code, with a search for lower electronic states (137 atoms): 640 s on 16 vCPUs (AMD EPYC).", "HSE06-D3(BJ) single points on 3 structures in our DFT code, with a search for lower electronic states (137 atoms): 176 s on one H100.", "r²SCAN+rVV10 single points on 3 structures in our DFT code, with a search for lower electronic states (137 atoms): 10,168 s on 60 vCPUs (Intel Xeon).", "r²SCAN+rVV10 force constants by finite differences in our DFT code, 4 runs (124 to 137 atoms): 1,491 to 7,093 s each on 16 vCPUs (AMD EPYC, Intel Xeon).", "r²SCAN+rVV10 force constants by finite differences in our DFT code (13 atoms): 447 s on 8 vCPUs (AMD EPYC 9755).", "search for the lowest product with the learned potential PET-MAD and D3(BJ) (137 atoms): 490 s on 16 vCPUs (AMD EPYC).", "HSE06-D3(BJ) single point in our DFT code, with a search for lower electronic states (137 atoms): 45 s on one H100.", "ωB97M-V single point in our DFT code, with a search for lower electronic states (137 atoms): 127 s on one H100."]}